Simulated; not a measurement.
{"material": "amorphous SiO₂/largely crystalline HfO₂ with an oxide layer of 75% Al and 25% Li", "family": "dipole layers between amorphous silica and largely crystalline hafnia", "design": {"dopant": "Al", "codopant": "Li", "share": 25}, "added_cations_1e14_per_cm2": {"Al": 5.44, "Li": 1.81}, "method": "Learned potentials made this structure. NEP89 quenched the two films, and PET-MAD relaxed them, and then, with every mass set to 25 u, melted the middle of the stack at 5000 K, held it at 3200 K for 4.5 ps, cooled it to 1400 K in 9 ps and then to 100 K, and relaxed it. r²SCAN at 500 eV (PAW, Γ point, dipole correction) then relaxed it for up to 12 steps, towards 0.12 eV/Å. Atoms tagged 0 stayed where the potentials put them, and those tagged 2 moved as one body. The undoped stacks' and crystalline oxides' values were calculated beforehand in the DFT code, with the same PAW files. A threshold shift is the vacuum step of a blank, which is the same stack with a layer of HfO₂, less this stack's.", "check_against_measurements": "This method missed its check: for six elements, differences between mean shifts were 0.32 V off, where 0.25 was allowed and predicting no change gives 0.44. That supports a large change's direction, and not its size. The other quantities are unchecked. Measured with Al alone, in other stacks: +40 mV for each 10¹⁴/cm² (Suarez-Segovia et al., IEEE Electron Device Letters), and +0.12 V for 0.56 nm of its oxide (Zheng et al., IEEE Transactions on Electron Devices, 2022). No measured shift was compared for Li.", "limits": "There is no silicon channel, gate metal or fixed charge, and the layer was put at the interface by hand. The potentials have no explicit long-range electrostatics. PET-MAD's energies favour large dipoles more than r²SCAN's do, so it probably exaggerates differences between layers. The slab's free faces can set its gap. The melt's height is fixed by an assumed volume for each oxide, which the added thickness mostly repeats.", "note": "This is one small glass. Its step scatters from glass to glass by 0.6 to 1.2 V, depending on the layer, so only the mean of many is a prediction. A state's shares are as the DFT code divides it among the atoms, and another division would give other shares.", "zero_of_the_shifts": "The blank only adds HfO₂ to HfO₂, which should shift nothing, yet its vacuum step lies 0.26 ± 0.05 V from that of the stack with no layer, for an unknown cause. So the zero of these shifts is unsure by about that much, and those from the blank were mostly more negative than the measured ones.", "threshold_shift_of_all_cells_V": {"mean": -0.305, "standard_error": 0.081, "cells": 128, "mean_from_the_stack_with_no_layer": -0.041}, "r2SCAN": {"vacuum_step_hafnia_less_silica_eV": -1.301, "slab_gap_eV": 2.886, "highest_filled_state_shares": {"O": 0.95, "Si": 0.03, "Hf": 0.0, "Al": 0.0, "Li": 0.02}, "lowest_empty_state_shares": {"O": 0.41, "Si": 0.0, "Hf": 0.59, "Al": 0.0, "Li": 0.0}, "threshold_shift_V": -0.476, "largest_force_left_eV_per_angstrom": 0.116, "dopants": {"Al": {"effective_coordination_number": 4.41, "oxygen_bond_angstrom": 1.82, "share_of_its_oxygens_on_Si": 0.35, "share_of_its_oxygens_on_Hf": 0.74}, "Li": {"effective_coordination_number": 2.9, "oxygen_bond_angstrom": 2.018, "share_of_its_oxygens_on_Si": 1.0, "share_of_its_oxygens_on_Hf": 0.12}}, "Si_O_Si_bridges": 42, "oxygens_on_one_Si": 13, "O_O_bonds": 0}, "structure_from_the_learned_potentials": {"cell_angstrom": [10.5, 10.5, 29.0], "elements": "O O Si O Si Si Si O O O O Si O O O O O O O Si O Si O Si O Si Si O O Si O Si O O O O O Si O O Si O Si Si O O Si O O O O Si Si O O O Si O Si O O O O O O O O Si O Si Si O O O O O Hf O O Hf Hf Hf O O Hf O O O O O Hf O O Hf Hf Hf Hf O O O O O Hf O Hf O O O Hf O O O O O O O Hf Hf Hf Hf Hf O Hf Hf O O O O O O Hf O O Hf O O O Hf O O Hf O O O O Al O O O Al O O Al O Al O Al Al Li O O Li", "tags": "101011100100100101101010100100100100001110111010000001001110011101100010112121111111211222211212121111211221211222221111112121111111211112211111111111111111111111", "positions_angstrom": [[3.433, 1.529, 10.353], [4.858, 1.587, 7.914], [5.038, 6.934, 9.836], [4.294, 5.002, 6.993], [10.432, 1.118, 10.818], [2.792, 2.275, 11.689], [4.204, 4.893, 14.91], [9.667, 4.363, 6.397], [8.791, 8.791, 8.54], [1.25, 1.865, 12.006], [9.619, 6.216, 8.06], [8.195, 3.984, 7.018], [4.595, 5.778, 10.851], [8.882, 0.385, 5.446], [7.023, 5.058, 6.662], [10.143, 2.657, 10.21], [2.601, 3.229, 6.181], [0.971, 0.055, 10.308], [7.67, 2.456, 11.145], [2.325, 1.642, 6.282], [8.261, 6.907, 14.72], [7.65, 1.052, 6.292], [4.712, 6.387, 15.503], [9.894, 7.629, 8.797], [4.234, 9.764, 12.623], [5.708, 5.776, 7.249], [1.197, 8.036, 6.521], [8.536, 7.153, 12.164], [0.794, 8.129, 8.118], [0.125, 5.529, 6.967], [5.532, 8.248, 10.685], [8.999, 10.402, 8.546], [2.305, 1.253, 7.885], [2.895, 6.382, 12.66], [0.942, 1.291, 5.539], [7.701, 0.554, 7.844], [5.988, 5.991, 8.837], [3.509, 1.893, 8.792], [6.743, 10.397, 11.769], [10.179, 7.182, 10.298], [3.792, 5.193, 12.102], [0.524, 9.231, 5.668], [5.68, 9.153, 12.076], [3.426, 0.25, 13.64], [9.534, 1.002, 12.314], [8.339, 3.732, 8.615], [8.897, 7.895, 13.538], [3.242, 3.494, 8.801], [4.696, 9.592, 7.358], [5.389, 7.23, 6.588], [7.774, 2.646, 6.239], [4.857, 0.524, 6.656], [4.173, 8.086, 7.265], [8.752, 4.879, 10.836], [3.883, 7.493, 8.759], [3.593, 0.827, 5.673], [8.696, 3.387, 10.194], [3.669, 1.742, 12.97], [9.568, 6.146, 11.402], [1.544, 5.079, 7.627], [6.196, 0.616, 5.758], [7.434, 1.448, 13.742], [2.99, 3.869, 11.622], [0.218, 5.674, 12.4], [0.556, 6.672, 5.9], [9.031, 0.443, 10.032], [4.748, 4.721, 13.372], [10.387, 0.167, 6.026], [2.803, 8.039, 6.405], [2.924, 4.26, 7.396], [7.807, 1.135, 12.16], [10.269, 0.291, 7.636], [5.103, 2.708, 20.058], [8.471, 0.889, 20.742], [6.132, 4.499, 21.731], [4.956, 1.086, 17.567], [1.857, 6.245, 22.707], [5.062, 6.264, 20.313], [2.618, 0.942, 19.126], [1.472, 6.214, 19.069], [3.333, 7.64, 16.726], [0.668, 9.28, 15.39], [10.024, 6.202, 18.2], [8.582, 8.183, 20.726], [9.542, 0.996, 22.485], [7.706, 2.748, 19.06], [2.206, 9.838, 16.942], [6.13, 0.998, 21.738], [8.328, 2.746, 22.832], [3.187, 7.997, 22.669], [7.02, 6.251, 21.112], [1.803, 0.027, 13.89], [2.558, 4.859, 14.935], [1.857, 9.742, 22.711], [4.13, 7.998, 20.822], [7.021, 2.747, 21.113], [1.728, 2.854, 18.788], [8.326, 6.241, 22.828], [5.689, 4.903, 17.96], [7.569, 7.366, 16.995], [5.154, 8.494, 16.895], [10.023, 8.151, 16.587], [9.544, 4.497, 22.472], [3.075, 8.104, 18.836], [4.725, 3.266, 17.747], [3.183, 0.994, 22.658], [0.106, 2.738, 21.769], [5.067, 9.769, 20.187], [7.021, 9.748, 21.116], [8.583, 4.456, 20.704], [2.65, 6.244, 20.824], [8.326, 9.742, 22.838], [0.105, 6.244, 21.772], [0.104, 9.742, 21.78], [6.13, 7.998, 21.739], [0.817, 4.492, 23.545], [4.129, 4.504, 20.842], [4.04, 0.996, 20.809], [6.267, 10.107, 17.36], [9.423, 4.16, 18.692], [1.339, 6.378, 13.859], [8.372, 4.874, 17.004], [9.542, 7.997, 22.481], [9.169, 8.041, 18.7], [3.185, 4.498, 22.657], [2.33, 6.119, 17.326], [10.175, 9.994, 18.543], [2.626, 9.685, 20.869], [0.566, 3.783, 17.32], [0.118, 5.569, 15.328], [6.383, 7.778, 15.177], [7.493, 9.698, 18.951], [0.817, 0.997, 23.554], [8.777, 0.991, 18.668], [0.706, 2.782, 14.552], [3.32, 4.222, 18.901], [2.828, 2.439, 17.037], [1.856, 2.744, 22.705], [0.816, 7.991, 23.552], [6.712, 9.734, 15.459], [1.648, 9.627, 19.013], [0.743, 4.476, 19.729], [0.57, 7.959, 19.574], [2.675, 2.749, 20.873], [6.015, 8.1, 13.277], [8.16, 0.244, 14.911], [4.046, 0.391, 15.129], [10.002, 0.377, 14.978], [8.374, 9.359, 13.74], [1.01, 4.029, 15.649], [10.292, 2.191, 18.963], [0.028, 8.018, 13.828], [9.303, 6.373, 16.241], [7.935, 0.79, 16.815], [7.08, 5.834, 17.747], [2.22, 7.912, 15.098], [3.354, 0.787, 16.697], [0.443, 1.363, 13.651], [5.513, 2.355, 14.144], [7.678, 6.437, 19.27], [4.856, 3.649, 15.719], [1.449, 10.093, 8.748]]}, "structure_after_r2SCAN": {"cell_angstrom": [10.5, 10.5, 29.0], "elements": "O O Si O Si Si Si O O O O Si O O O O O O O Si O Si O Si O Si Si O O Si O Si O O O O O Si O O Si O Si Si O O Si O O O O Si Si O O O Si O Si O O O O O O O O Si O Si Si O O O O O Hf O O Hf Hf Hf O O Hf O O O O O Hf O O Hf Hf Hf Hf O O O O O Hf O Hf O O O Hf O O O O O O O Hf Hf Hf Hf Hf O Hf Hf O O O O O O Hf O O Hf O O O Hf O O Hf O O O O Al O O O Al O O Al O Al O Al Al Li O O Li", "tags": "101011100100100101101010100100100100001110111010000001001110011101100010112121111111211222211212121111211221211222221111112121111111211112211111111111111111111111", "positions_angstrom": [[3.451, 1.522, 10.351], [4.858, 1.587, 7.914], [5.046, 6.94, 9.817], [4.294, 5.002, 6.993], [10.444, 1.127, 10.795], [2.804, 2.278, 11.67], [4.248, 4.877, 14.833], [9.667, 4.363, 6.397], [8.791, 8.791, 8.54], [1.263, 1.872, 11.971], [9.619, 6.216, 8.06], [8.195, 3.984, 7.018], [4.618, 5.778, 10.82], [8.882, 0.385, 5.446], [7.023, 5.058, 6.662], [10.155, 2.663, 10.188], [2.601, 3.229, 6.181], [0.968, 0.049, 10.294], [7.676, 2.464, 11.119], [2.325, 1.642, 6.282], [8.312, 6.914, 14.625], [7.65, 1.052, 6.292], [4.748, 6.367, 15.42], [9.894, 7.629, 8.797], [4.248, 9.776, 12.566], [5.708, 5.776, 7.249], [1.197, 8.036, 6.521], [8.553, 7.172, 12.093], [0.794, 8.129, 8.118], [0.125, 5.529, 6.967], [5.552, 8.264, 10.638], [8.999, 10.402, 8.546], [2.305, 1.253, 7.885], [2.925, 6.375, 12.616], [0.942, 1.291, 5.539], [7.701, 0.554, 7.844], [5.988, 5.991, 8.837], [3.509, 1.893, 8.792], [6.753, 10.41, 11.719], [10.227, 7.176, 10.282], [3.816, 5.182, 12.054], [0.524, 9.231, 5.668], [5.695, 9.166, 12.023], [3.451, 0.255, 13.594], [9.546, 1.031, 12.292], [8.339, 3.732, 8.615], [8.935, 7.919, 13.454], [3.242, 3.494, 8.801], [4.696, 9.592, 7.358], [5.389, 7.23, 6.588], [7.774, 2.646, 6.239], [4.857, 0.524, 6.656], [4.173, 8.086, 7.265], [8.764, 4.881, 10.817], [3.883, 7.493, 8.759], [3.593, 0.827, 5.673], [8.707, 3.392, 10.178], [3.689, 1.756, 12.952], [9.587, 6.143, 11.369], [1.544, 5.079, 7.627], [6.196, 0.616, 5.758], [7.434, 1.451, 13.695], [2.995, 3.87, 11.584], [0.228, 5.674, 12.376], [0.556, 6.672, 5.9], [9.033, 0.449, 10.029], [4.791, 4.695, 13.3], [10.387, 0.167, 6.026], [2.803, 8.039, 6.405], [2.924, 4.26, 7.396], [7.821, 1.138, 12.119], [10.269, 0.291, 7.636], [5.128, 2.702, 19.95], [8.503, 0.882, 20.634], [6.158, 4.49, 21.62], [4.982, 1.082, 17.484], [1.883, 6.237, 22.596], [5.093, 6.259, 20.206], [2.65, 0.933, 19.011], [1.507, 6.18, 18.954], [3.383, 7.645, 16.627], [0.705, 9.292, 15.306], [10.059, 6.191, 18.103], [8.611, 8.175, 20.62], [9.568, 0.988, 22.374], [7.718, 2.728, 18.961], [2.223, 9.847, 16.86], [6.156, 0.99, 21.627], [8.354, 2.738, 22.721], [3.212, 7.988, 22.558], [7.046, 6.243, 21.001], [1.828, 0.036, 13.831], [2.606, 4.848, 14.856], [1.883, 9.734, 22.6], [4.156, 7.989, 20.712], [7.046, 2.739, 21.002], [1.753, 2.849, 18.702], [8.352, 6.232, 22.717], [5.719, 4.906, 17.872], [7.632, 7.347, 16.897], [5.21, 8.468, 16.83], [10.069, 8.145, 16.498], [9.57, 4.489, 22.361], [3.122, 8.108, 18.736], [4.76, 3.265, 17.671], [3.208, 0.986, 22.547], [0.131, 2.73, 21.658], [5.096, 9.763, 20.078], [7.046, 9.74, 21.005], [8.598, 4.457, 20.596], [2.68, 6.237, 20.719], [8.351, 9.734, 22.727], [0.13, 6.236, 21.661], [0.13, 9.734, 21.67], [6.155, 7.99, 21.628], [0.843, 4.483, 23.434], [4.157, 4.508, 20.739], [4.065, 0.988, 20.697], [6.286, 10.103, 17.268], [9.45, 4.15, 18.589], [1.37, 6.396, 13.803], [8.41, 4.866, 16.906], [9.568, 7.988, 22.37], [9.216, 8.03, 18.594], [3.21, 4.49, 22.546], [2.373, 6.134, 17.213], [10.203, 9.985, 18.472], [2.658, 9.683, 20.766], [0.632, 3.83, 17.254], [0.169, 5.569, 15.262], [6.43, 7.758, 15.098], [7.512, 9.698, 18.854], [0.843, 0.988, 23.443], [8.809, 0.974, 18.561], [0.751, 2.769, 14.522], [3.341, 4.23, 18.81], [2.859, 2.451, 16.953], [1.882, 2.735, 22.594], [0.842, 7.983, 23.442], [6.743, 9.706, 15.38], [1.68, 9.611, 18.921], [0.756, 4.462, 19.66], [0.615, 7.936, 19.471], [2.705, 2.736, 20.773], [6.042, 8.11, 13.214], [8.178, 0.243, 14.843], [4.075, 0.364, 15.082], [10.023, 0.377, 14.921], [8.408, 9.38, 13.658], [1.072, 4.038, 15.579], [10.315, 2.185, 18.825], [0.064, 8.039, 13.746], [9.341, 6.368, 16.153], [7.954, 0.778, 16.72], [7.112, 5.821, 17.646], [2.266, 7.934, 15.009], [3.368, 0.794, 16.633], [0.461, 1.369, 13.61], [5.574, 2.404, 14.041], [7.705, 6.434, 19.165], [4.906, 3.635, 15.638], [1.466, 10.07, 8.747]]}, "run_times": ["melt and quench of 2 cells with the learned potential PET-MAD, 64 runs (162 atoms): 2,732 to 5,122 s each on 4 vCPUs (AMD EPYC, Intel Xeon).", "r²SCAN relaxation, 128 runs (162 atoms): 128 to 1,038 s each on 16 vCPUs (AMD EPYC, Intel Xeon).", "HSE06 single point, 4 runs (162 atoms): 562 to 957 s each on 16 vCPUs (AMD EPYC, Intel Xeon)."]}